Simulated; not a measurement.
{"formula": "ZnTiO3", "space_group": "R-3", "property": "quasiparticle band gap", "method": {"name": "G₀W₀ from r²SCAN with the DFT code's correction for the incomplete basis and the self-energy's off-diagonal terms, without phonons or spin–orbit coupling, but for the values that name the coupling", "program": "The DFT code, with the basis correction and the off-diagonal terms from", "known_error": "In our tests on 28 compounds of Ti, V or Cr, G₀W₀ from r²SCAN with the basis correction and the self-energy's diagonal alone missed 9 measured band gaps by 0.3 eV on average (by 6% in the median) and by 0.9 at worst, and was too wide in 7 and too narrow in 2. It lay from 0.27 eV below to 2.61 eV above the 19 measured optical gaps, which excitons can lower, and differed from them by 32% in the median. Spin–orbit coupling was included in 24 of those tests. This record also has the off-diagonal terms, which usually narrow the gaps of Zn's oxides. With them, we have no test against measurement on like compounds."}, "notes": ["For the gap with spin–orbit coupling, each band edge is moved as the coupling moves it in r²SCAN.", "Excitons absorb light below this gap: by some tens of meV in a covalent semiconductor, by up to several tenths of an eV in an oxide, and by 1 to 4 eV where molecular ions or separate groups, such as NO₂⁻ or VO₄³⁻, hold them.", "Coordinates of k are in the reciprocal axes of the conventional cell."], "caution": "Some of these results are doubtful; see the notes after them.", "structure": {"cell": {"a": 5.071, "c": 13.872}, "sites": [["Zn", "6c", 0, 0, 0.1393], ["Ti", "6c", 0, 0, 0.3541], ["O", "18f", 0.0164, 0.3702, 0.9209]], "relaxed_in": "r²SCAN", "starting_structure": "a calculated one from the Materials Project"}, "values": {"band_gap_eV": 4.95, "gap_type": "indirect, but nearly direct", "valence_top_at": "near k = (0.5, −0.41, 0.25)", "conduction_bottom_at": "near k = (0.09, 0.39, 0.33)", "least_direct_gap_eV": 4.97, "least_direct_gap_at": "near k = (0.47, −0.41, 0.25)", "numerical_error_eV": 0.25, "quasiparticle_weight_at_valence_top": 0.75, "quasiparticle_weight_at_conduction_bottom": 0.74, "gap_between_the_same_states_in_r²SCAN_eV": 3.48, "gap_between_the_same_states_with_bare_exchange_eV": 16.2, "band_gap_with_spin_orbit_eV": 4.95, "least_direct_gap_with_spin_orbit_eV": 4.97}, "measured": ["Measured: band gap 3.1 eV.", "Measured: band gap 3.06 eV."], "ground_state": {"method": "r²SCAN", "program": "dft", "energy_above_hull_meV_per_atom": 9, "band_gap_eV": 3.48, "magnetic_order": "none"}, "notes_on_the_results": {"notes": ["At their nearest, the two edges' k-points lie 0.23 Å⁻¹ apart.", "Other k-points, in another valley or along a flat band, lie so near an edge in energy that whether the gap is direct is too close to tell.", "On 64 k-points, with the screening and the empty bands cut off at 100 eV, G₀W₀'s gap is an unconverged 5.07 eV between the two states that form the edges with the basis correction, but before the bands mix. Extrapolating the mesh, from 27 and 64 points, changes that by 0.00 eV. The DFT code's own correction for the incomplete basis, taken from two further runs on that finer mesh, one without it and one with it and with the program's own choice of bands and screening cutoff, changes it by −0.02 eV. The self-energy's off-diagonal terms, which let the bands mix, are from one more run on that mesh, and change the gap by −0.09 eV. An edge lies between the mesh's points, where the correction is interpolated. The numerical error is about ±0.25 eV, mostly from the basis. The basis's share of that error isn't measured for this crystal, but is taken as 40% of the correction, and at least 0.25 eV. That of the mixing isn't estimated, and is left out.", "Where r²SCAN mixes Zn's filled 3d levels into the valence top, the off-diagonal terms can undo part of that and raise the top, though no second code has checked by how much.", "The weights Z, the gaps between the same states and any remark on the bands' order are for the states before they mix.", "The compact d levels of Ti and Zn converge very slowly with the basis in GW, so where they form a band edge, the gap rests on the DFT code's correction for that basis, and may be off by a few tenths of an eV. Its accuracy isn't established for Ti and Zn, where the error may be larger.", "Spin–orbit coupling changes r²SCAN's gap by under 0.02 eV.", "The quasiparticle equation is linearised, but for the off-diagonal terms' effect, which is the difference between its roots with and without them. The weights Z are from the runs without the basis correction.", "The DFT code gives the quasiparticle levels and their correction for the basis, and our own scripts extrapolate them in k-points and interpolate them onto a denser mesh of k-points.", "The remaining notes are on the crystal's structure and ground state.", "Only estimates put some other structures of this formula higher, so one may still be lower. They rest partly on a stored DFT result in the DFT code's r²SCAN, and partly on structures that a learned potential relaxed, and DFT didn't."]}, "run_times": {"this_property": ["G₀W₀@r²SCAN quasiparticle energies with their ground state, 2 runs (10 atoms, 276 bands, 100 eV screening cutoff): 3.2 min (3×3×3 k-mesh) and 15 min (4×4×4 k-mesh) on 4 vCPUs (Intel Xeon).", "r²SCAN single point with band energies, 2 runs (10 atoms, 98 k-points): 3 s (bands at 5 k-points) and 7 s (bands at 2 k-points) on 4 vCPUs (Intel Xeon).", "G₀W₀@r²SCAN quasiparticle energies without the basis correction, with their ground state (10 atoms, 4×4×4 k-mesh, 276 bands, 100 eV screening cutoff): 29 s on 4 vCPUs (Intel Xeon).", "G₀W₀@r²SCAN quasiparticle energies with the basis correction, with their ground state (10 atoms, 4×4×4 k-mesh, 213 bands, 101 eV screening cutoff): 32 s on 4 vCPUs (Intel Xeon).", "G₀W₀@r²SCAN quasiparticle energies with the basis correction and off-diagonal terms, with their ground state (10 atoms, 4×4×4 k-mesh, 213 bands, 101 eV screening cutoff): 2.0 min on 4 vCPUs (Intel Xeon).", "r²SCAN+SOC single point with band energies (10 atoms, 98 k-points, with a search for the band edges): 37 s on 16 vCPUs (AMD EPYC).", "Together these used 96 vCPU-minutes."]}}